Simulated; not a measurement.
{"formula": "C10H8Br4CdN2", "space_group": "P2_1/c", "property": "relaxed structure and formation energy", "method": {"name": "r²SCAN+rVV10", "program": "dft", "known_error": "On molecular and organic crystals with hydrogen in our tests, none with a Hubbard U, it put 14 formation energies 0.1 eV per atom below their measured enthalpies, and made volumes 5% too small, on average. Its competing phases and elements may have used any of our builds. Put on one zero, their energies agreed within 0.13 meV per atom in nine of ten, but about one magnetic run in fifty ended in another state."}, "notes": ["The hull is built from a list of measured and predicted phases of these elements, in the same method. Most of those were relaxed by a learned potential and then loosely by DFT, which in a few left the potential's cell as it was.", "The formation energy leaves out zero-point energy, which matters with so much hydrogen.", "An organic compound can lie far above the hull and still keep, since its bonds change only over high barriers.", "The groups are judged by their atoms' distances, and leave out bonds to metals.", "A label such as H1 counts that element's sites, in the structure's order.", "The formation energy is relative to N₂ molecules, H₂ molecules, hcp Cd, graphite and solid Br₂.", "Our list of phases has no other structure of this formula, so none was compared.", "The gap in r²SCAN+rVV10 is typically 20 to 30% too narrow, by our tests."], "structure": {"cell": {"a": 3.908, "b": 14.681, "c": 11.835, "beta": 89.52}, "sites": [["N", "4e", 0.0057, 0.1578, 0.9517], ["H", "4e", -0.0077, 0.0868, 0.3708], ["H", "4e", 0.243, 0.7045, 0.2589], ["H", "4e", 0.2232, 0.632, 0.7011], ["H", "4e", 0.2356, 0.1958, 0.1011], ["Cd", "2a", 0, 0, 0], ["C", "4e", -0.0036, 0.1583, 0.3933], ["C", "4e", 0.1326, 0.7241, 0.1789], ["C", "4e", 0.1231, 0.685, 0.6471], ["C", "4e", 0.1308, 0.2205, 0.0223], ["C", "4e", 0.1296, 0.1876, 0.4953], ["Br", "4e", 0.3066, 0.1034, 0.6008], ["Br", "4e", 0.501, 0.5329, 0.3378]], "relaxed_in": "r²SCAN+rVV10", "before_relaxation": {"source": "a measured one from the Crystallography Open Database", "space_group": "P2_1/c", "cell": {"a": 3.945, "b": 14.578, "c": 12.286, "beta": 91.03}, "sites": [["N", "4e", 0.0069, 0.1589, 0.954], ["H", "4e", 0.0262, 0.0911, 0.379], ["H", "4e", 0.1957, 0.7029, 0.2452], ["H", "4e", 0.2006, 0.6422, 0.6944], ["H", "4e", 0.2104, 0.2018, 0.0955], ["Cd", "2a", 0, 0, 0], ["C", "4e", 0.0202, 0.1563, 0.3984], ["C", "4e", 0.1076, 0.7213, 0.1734], ["C", "4e", 0.1097, 0.6876, 0.6429], ["C", "4e", 0.1272, 0.2217, 0.0237], ["C", "4e", 0.138, 0.1865, 0.4977], ["Br", "4e", 0.3101, 0.1034, 0.6033], ["Br", "4e", 0.4874, 0.5315, 0.3456]]}}, "values": {"formation_energy_eV_per_atom": -0.115, "energy_above_hull_meV_per_atom": 299, "cohesive_energy_eV_per_atom": 4.62, "band_gap_eV": 3.4, "gap_is_direct": false, "least_direct_gap_eV": 3.69, "density_g_per_cm3": 2.88, "volume_Å3_per_atom": 13.58, "magnetic_order": "none", "covalent_groups_of_non_metals_per_formula_unit": {"C5H4BrN": 2}, "dimensions_of_bonding": 1, "is_polar": false, "nearest_neighbours_Å": {"H–C": 1.08, "N–C": 1.34, "C–C": 1.39, "C–Br": 1.89, "N–Cd": 2.39, "H–Br": 2.69}, "neighbours": {"N": "2 C at 1.34 Å (119° apart) and 1 Cd at 2.39 Å", "H1, H2, H3 and H4": "1 C at 1.08 Å", "Cd": "2 N at 2.39 Å (180° apart) and 4 Br (2 at 2.77 and 2 at 2.79 Å) [CdN₂Br₄ octahedron]", "C1 and C2": "1 H at 1.08 Å and 2 C at 1.39 Å (C–C–C 117 to 119°)", "C3 and C4": "1 H at 1.08 Å, 1 N at 1.34 Å and 1 C at 1.39 Å (N–C–C 122°)", "C5": "2 C at 1.39 Å (120° apart) and 1 Br at 1.89 Å", "Br1": "1 C at 1.89 Å", "Br2": "2 H at 2.69 and 2.70 Å (bonded to other atoms) and 2 Cd at 2.77 and 2.79 Å (Cd–Br–Cd 89°)"}, "shortest_distances_of_other_pairs_Å": {"Cd–Cd": 3.91}, "lowest_mixture_of_other_formulas": [{"formula": "NH4Br", "space_group": "P-43m", "share_of_atoms": 0.48, "formation_energy_eV_per_atom": -0.6, "structure_is_from": "the Materials Project"}, {"formula": "C", "share_of_atoms": 0.4}, {"formula": "CdBr2", "space_group": "P6_3mc", "share_of_atoms": 0.12, "formation_energy_eV_per_atom": -1.048, "structure_is_from": "the Materials Project"}], "energy_above_that_mixture_meV_per_atom": 299}, "measured": ["Measured at an unlisted temperature: a = 3.945 Å, b = 14.578 Å, c = 12.286 Å and β = 91.03° (Hu et al., CrystEngComm, 2003; COD 7216323). The relaxed volume is 3.9% smaller. In the measured cell, the relaxed fractional coordinates put every atom but H within 0.13 Å of its measured place, and every H within 0.25 Å. A measured place of H is often rough, above all where it was found with X-rays, which hardly see H and put it too near the atom that it is bonded to."], "notes_on_the_results": {"notes": ["DFT reaches this structure both by itself and after a learned potential has taken the relaxation's first steps. No distortion of lower symmetry was looked for, except any that an order of spins or orbitals brings, so the crystal may be unstable against one.", "Through its 2 N and 4 Br, Cd shares edges with 2 Cd. That count leaves out C.", "The strongest bonds, judged by their lengths, form chains, and the shortest contact between those is H–H at 2.49 Å. Between atoms other than H it is Br–Br at 3.53 Å.", "No moments survive from a start with parallel spins.", "The band gap is indirect, from Γ to the zone-boundary point k = (0.5, 0, 0). The least direct gap lies at Γ. Here k is in the reciprocal axes of the conventional cell."]}, "run_times": {"relaxation_and_ground_state": ["The learned potential PET-MAD, first guess at the structure, which DFT may not use (50 atoms): 26 s on 4 vCPUs (Intel Xeon).", "r²SCAN+rVV10 single point, 2 runs (50 atoms, 12 k-points, spin-polarised): 15 s each on 16 vCPUs (AMD EPYC).", "r²SCAN+rVV10 relaxation, 5 runs (50 atoms): from 9 s (10 k-points, 3 steps) to 31 s (12 k-points, 10 steps) on 16 vCPUs (AMD EPYC), summing to 95 s.", "r²SCAN+rVV10 single point with band energies, 3 runs (50 atoms, 12 k-points): from 12 s (bands at 10 k-points) to 58 s (bands at 58 k-points) on 16 vCPUs, summing to 86 s.", "Together these used 58 vCPU-minutes."]}}